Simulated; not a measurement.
{"formula": "Nd2Fe17N3", "space_group": "R-3m", "property": "relaxed structure and formation energy", "method": {"name": "r²SCAN", "program": "our DFT code", "known_error": "On magnetic metals in our tests, it missed measured formation enthalpies by 0.08 eV per atom and volumes by 2% on average. Its competing phases and elements may have used any of our builds. Put on one zero, their energies agreed within 0.13 meV per atom in nine of ten, but about one magnetic run in fifty ended in another state."}, "notes": ["A learned potential took the relaxation's first steps, and DFT finished it. No distortion of lower symmetry was looked for, except any that an order of spins or orbitals brings, so the crystal may be unstable against one.", "The hull is built from a list of measured and predicted phases of these elements, in the same method. Most of those were relaxed by a learned potential and then loosely by DFT, which in a few left the potential's cell as it was.", "The states at the Fermi level are averaged over about 0.1 eV.", "A label such as Fe1 counts that element's sites, in the structure's order.", "Our list of phases has no other structure of this formula, so none was compared.", "Nd is calculated as trivalent, with its 4f electrons held in the core, so their moment and levels are left out. Its PAW file is pslibrary's, regenerated with an added f projector that was set by agreement with VASP.", "Holding 4f in the core leaves false steps in formation energy from one lanthanide to the next. The energy above the hull mostly cancels these steps. A frozen 4f shell overstates the lanthanides' contraction.", "r²SCAN can give a metal moments that are too large, or that the real one lacks, and can choose the wrong order.", "r²SCAN puts the magnetic metals Cr, Fe and Co too low in energy beside many of their compounds, so this crystal's energy above the hull may be too high."], "values": {"formation_energy_eV_per_atom": -0.238, "energy_above_hull_meV_per_atom": 92, "band_gap_eV": 0.0, "states_at_fermi_level_per_eV_per_atom": 0.36, "unenhanced_sommerfeld_coefficient_mJ_per_K2_per_mol_of_atoms": 0.86, "density_g_per_cm3": 7.55, "volume_Å3_per_atom": 12.8, "magnetic_order_without_4f_moments": "ferromagnetic", "kind_of_order_is_decided_in_this_method": true, "net_moment_without_4f_moments_μB_per_formula_unit": 44.8, "dimensions_of_bonding": 3, "is_polar": false, "nearest_neighbours_Å": {"Fe–N": 1.91, "Fe–Fe": 2.39, "Nd–N": 2.54}, "neighbours": {"Nd": "3 N at 2.54 Å and 19 Fe at 3.12 to 3.39 Å", "Fe1": "13 Fe (1 at 2.39 and 12 at 2.68 to 2.76 Å) and 1 Nd at 3.12 Å", "Fe2": "10 Fe (4 at 2.47, 4 at 2.50 and 2 at 2.70 Å) and 2 Nd at 3.37 Å", "Fe3": "1 N at 1.91 Å, 10 Fe at 2.47 to 2.76 Å and 2 Nd at 3.18 Å", "Fe4": "1 N at 1.94 Å, 9 Fe at 2.50 to 2.72 Å and 3 Nd (1 at 3.19, 1 at 3.20 and 1 at 3.39 Å)", "N": "4 Fe (2 at 1.91 and 2 at 1.94 Å) and 2 Nd at 2.54 Å [NFe₄Nd₂ octahedron]"}, "shortest_distances_of_other_pairs_Å": {"Nd–Nd": 3.96}, "lowest_mixture_of_other_formulas": [{"formula": "Fe", "share_of_atoms": 0.727}, {"formula": "Nd2FeN3", "space_group": "Immm", "share_of_atoms": 0.273, "formation_energy_eV_per_atom": -1.207, "structure_is_by_analogy": true}], "energy_above_that_mixture_meV_per_atom": 92}, "structure": {"cell": {"a": 8.801, "c": 12.59}, "sites": [["Nd", "6c", 0, 0, 0.3427], ["Fe", "6c", 0, 0, 0.0948], ["Fe", "9d", 0.5, 0, 0.5], ["Fe", "18f", 0.283, 0, 0], ["Fe", "18h", 0.1611, 0.8389, 0.1797], ["N", "9e", 0.5, 0, 0]], "relaxed_in": "r²SCAN", "before_relaxation": {"source": "a calculated one from the Materials Project", "space_group": "R-3m", "cell": {"a": 8.737, "c": 12.549}, "sites": [["Nd", "6c", 0, 0, 0.3444], ["Fe", "6c", 0, 0, 0.0938], ["Fe", "9d", 0.5, 0, 0.5], ["Fe", "18f", 0.2826, 0, 0], ["Fe", "18h", 0.1604, 0.8396, 0.1803], ["N", "9e", 0.5, 0, 0]]}}, "notes_on_the_results": {"notes": ["Through its 3 N, Nd shares corners with 3 Nd (Nd–N–Nd 180°). That count leaves out Fe.", "The formation energy is relative to double hcp Nd, ferromagnetic bcc Fe and N₂ molecules.", "The relaxed crystal is itself among the listed phases, one from the Materials Project, and the Materials Project or the COD lists a sample in its space group."]}, "run_times": {"relaxation_and_ground_state": ["The learned potential PET-OMat, first guess at the structure, which DFT may not use (22 atoms): 12 s on 4 vCPUs (AMD EPYC).", "Our DFT code, r²SCAN single point, 2 runs (22 atoms): 19 s (175 k-points, light settings) and 21 s (50 k-points, spin-polarised) on 4 vCPUs (AMD EPYC).", "Our DFT code, r²SCAN single point, 11 runs (spin-polarised): from 12 s to 93 s (both of those: 22 atoms, 175 k-points, light settings) on 16 vCPUs (AMD EPYC), summing to 5.1 min.", "Our DFT code, r²SCAN relaxation, 3 runs (22 atoms, 175 k-points, spin-polarised): from 30 s (5 steps) to 33 s (7 steps) on 16 vCPUs (AMD EPYC), summing to 93 s.", "Our DFT code, r²SCAN single point, 4 runs (22 atoms, spin-polarised): from 38 s (175 k-points, light settings) to 70 s (400 k-points) on 16 vCPUs (AMD EPYC), summing to 3.3 min.", "Our DFT code, r²SCAN single point with band energies (22 atoms, 400 k-points, bands at 98 k-points, spin-polarised): 48 s on 16 vCPUs (AMD EPYC).", "Together these used 2.9 vCPU-hours."]}}